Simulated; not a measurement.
{"formula": "Y4MgS7", "space_group": "Cm", "property": "second-order optical susceptibility", "method": {"name": "r²SCAN perturbation theory to third order, for the electrons at low frequency with the ions held", "program": "The DFT code, with our own scripts for the figures over directions", "known_error": "In our tests on CdTe, ZnGeP₂, GaAs and ZnO, whose gaps in r²SCAN are under 1.5 eV, the largest entries were 1.2, 1.2, 1.35 and 3.2 times those measured with infrared light (ZnO's by Zu et al., arXiv:2304.14532), and a smaller entry was far rougher."}, "notes": ["The response has local fields but no excitons, and keeps r²SCAN's own gap, which is about 1.3 eV on its k-mesh, though a mesh can miss the band edges.", "d is half of χ⁽²⁾, in Voigt's notation with x along a, y along b and z normal to both. Symmetry, and Kleinman's at low frequency, gives the entries that aren't listed, and all change sign in the inverted crystal.", "A powder's d is Kurtz and Perry's root mean square over orientations, which ignores phase matching. The largest d is a size, without its sign.", "Miller's ratio is the powder's d over the cube of the mean linear susceptibility.", "The remaining notes are on the crystal's structure and ground state.", "The gap in r²SCAN is typically 20 to 30% too narrow, by our tests."], "structure": {"cell": {"a": 12.589, "b": 3.804, "c": 11.485, "beta": 105.22}, "sites": [["Y", "2a", 0, 0, 0], ["Y", "2a", 0.1176, 0, 0.4375], ["Y", "2a", 0.307, 0, 0.2018], ["Y", "2a", 0.6929, 0, 0.7961], ["Mg", "2a", 0.89, 0, 0.5844], ["S", "2a", 0.0378, 0, 0.7831], ["S", "2a", 0.2718, 0, 0.6515], ["S", "2a", 0.3394, 0, 0.953], ["S", "2a", 0.5048, 0, 0.516], ["S", "2a", 0.6602, 0, 0.0577], ["S", "2a", 0.7479, 0, 0.366], ["S", "2a", 0.9636, 0, 0.2211]], "relaxed_in": "r²SCAN", "starting_structure": "a calculated one from the Materials Project"}, "values": {"powder_d_pm_per_V": 2.91, "largest_d_with_pump_and_harmonic_polarised_alike_pm_per_V": 4.02, "light_polarised_for_that_d": "at θ = 64° from z and φ = 109° from x", "d_pm_per_V": {"d32": 3.17, "d13": 2.48, "d12": -2.09, "d33": 0.51, "d31": 0.41, "d11": -0.34}, "refractive_indices_for_light_polarised": {"at θ = 35° from z and φ = 0° from x": 2.448, "at θ = 55° from z and φ = 180° from x": 2.49, "along b": 2.545}, "miller_ratio_pm_per_V": 0.02}, "ground_state": {"method": "r²SCAN", "program": "dft", "energy_above_hull_meV_per_atom": 24, "magnetic_order": "none"}, "run_times": {"this_property": ["r²SCAN DFPT Raman tensors and χ⁽²⁾ with their ground state (12 atoms, 72 k-points, 192-point k-mesh for the density and further k-points of its own for the field's response): 9.0 min on 16 vCPUs (Intel Xeon)."]}}